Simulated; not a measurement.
{"formula": "AuSb2S2", "space_group": "P2_1/m", "property": "Seebeck coefficient against doping and temperature", "of": {"carriers": "electrons"}, "method": {"name": "Boltzmann equation at a constant relaxation time, on r²SCAN's bands with spin–orbit coupling and without rVV10", "program": "The DFT code and BoltzTraP2 26.3.1", "known_error": "In our tests on six undoped semimetals at 300 K, it had the wrong sign in four, and missed the measured coefficients by 9 to 177 μV/K. In later tests with the DFT code on ScAs and WSi₂, whose bands overlap by over 1 eV, it had the right signs, and missed their small coefficients by up to 7 μV/K. Our only test on a doped crystal whose bands overlap by over 0.1 eV in r²SCAN was Cu₃SbSe₄, which is really a semiconductor, and there it missed measured coefficients by up to 340 μV/K. Our checks add no k-points between the lines that a note describes, so a value can occasionally be off by several times what they show, above all where many bands cross near an edge, as in a supercell."}, "notes": ["Each mass is that of one parabolic band with as many electrons and the same conductivity or Seebeck coefficient. Those are of the electrons alone, and count the undoped crystal's own among them. The Seebeck mass is null where no such band was found.", "While one sign of carrier conducts, the coefficient depends on how the relaxation time changes with energy, and not on its length. The second set of values has scattering in proportion to the density of states, which in doped crystals missed measurements by more, nearly always falling short, and sometimes had the wrong sign. Among undoped semimetals it had the measured sign in CoSi, NbP, NbAs, TaAs and ScAs, but on r²SCAN's bands not in Fe₂VAl.", "Doping only moves the Fermi level in the static crystal's bands, which is crude at 10²¹ per cm³. Phonon drag and polarons are left out, and whether the crystal can be so doped or so heated isn't calculated."], "caution": "Some of these results are doubtful; see the notes after them.", "structure": {"cell": {"a": 5.853, "b": 3.929, "c": 11.334, "beta": 88.09}, "sites": [["Au", "2e", 0.0506, 0.25, 0.0742], ["Sb", "2e", 0.6516, 0.25, 0.3732], ["Sb", "2e", 0.892, 0.25, 0.7755], ["S", "2e", 0.2615, 0.25, 0.4603], ["S", "2e", 0.472, 0.25, 0.7822]], "relaxed_in": "r²SCAN+rVV10", "starting_structure": "a calculated one from the Alexandria database"}, "values": {"net_doping_per_cm3": [1e+18, 1e+19, 1e+20, 1e+21], "seebeck_coefficient_microvolt_per_K": {"300 K": [2, 2, 3, 1], "600 K": [4, 4, 4, 2], "900 K": [5, 5, 5, 4]}, "seebeck_coefficient_with_scattering_by_density_of_states_microvolt_per_K": {"300 K": [15, 15, 13, -3], "600 K": [15, 15, 14, 3], "900 K": [15, 15, 15, 11]}, "seebeck_coefficient_by_axis_microvolt_per_K": {"best conducting": {"300 K": [-1, -1, -1, -1], "600 K": [-2, -2, -2, -1], "900 K": [-1, -1, -1, 1]}, "second": {"300 K": [18, 18, 19, 16], "600 K": [29, 29, 30, 26], "900 K": [35, 35, 36, 33]}, "third": {"300 K": [-13, -13, -14, -3], "600 K": [-16, -16, -17, -37], "900 K": [-29, -29, -32, -63]}}, "conductivity_over_relaxation_time_1e18_per_ohm_m_s": {"300 K": [120, 120, 120, 110], "600 K": [120, 120, 120, 110], "900 K": [120, 120, 120, 120]}, "conductivity_over_relaxation_time_by_axis_1e18_per_ohm_m_s": {"best conducting": {"300 K": [280, 280, 280, 280], "600 K": [280, 280, 280, 280], "900 K": [280, 280, 280, 280]}, "second": {"300 K": [70, 70, 67, 46], "600 K": [69, 69, 67, 50], "900 K": [69, 69, 67, 53]}, "third": {"300 K": [8.4, 8.4, 8.7, 9.2], "600 K": [8.7, 8.7, 8.8, 10], "900 K": [9.1, 9.1, 9.3, 12]}}, "undoped_seebeck_coefficient_microvolt_per_K": {"300 K": 2, "600 K": 4, "900 K": 5}, "undoped_seebeck_coefficient_with_scattering_by_density_of_states_microvolt_per_K": {"300 K": 15, "600 K": 15, "900 K": 15}, "undoped_seebeck_coefficient_by_axis_microvolt_per_K": {"best conducting": {"300 K": -1, "600 K": -2, "900 K": -1}, "second": {"300 K": 18, "600 K": 28, "900 K": 35}, "third": {"300 K": -13, "600 K": -16, "900 K": -29}}, "undoped_conductivity_over_relaxation_time_1e18_per_ohm_m_s": {"300 K": 120, "600 K": 120, "900 K": 120}, "undoped_conductivity_over_relaxation_time_by_axis_1e18_per_ohm_m_s": {"best conducting": {"300 K": 280, "600 K": 280, "900 K": 280}, "second": {"300 K": 70, "600 K": 69, "900 K": 69}, "third": {"300 K": 8.4, "600 K": 8.7, "900 K": 9.1}}, "undoped_carriers_of_each_sign_per_cm3": {"300 K": 3.4e+21, "600 K": 3.4e+21, "900 K": 3.4e+21}, "fermi_level_above_the_conduction_band_bottom_eV": {"300 K": [1.37, 1.37, 1.39, 1.51], "600 K": [1.37, 1.37, 1.38, 1.51], "900 K": [1.37, 1.37, 1.38, 1.51]}, "conductivity_mass_in_electron_masses": {"300 K": [1.5, 1.5, 1.5, 1.6], "600 K": [1.5, 1.5, 1.5, 1.6], "900 K": [1.5, 1.5, 1.5, 1.7]}, "seebeck_mass_in_electron_masses": {"300 K": [null, null, null, null], "600 K": [null, null, null, null], "900 K": [null, null, null, null]}, "overlap_of_these_bands_eV": 2.3}, "ground_state": {"method": "r²SCAN+rVV10", "program": "dft", "energy_above_hull_meV_per_atom": 112, "magnetic_order": "none"}, "notes_on_the_results": {"notes": ["The undoped crystal's own electrons and holes change the coefficient by 10 μV/K or more up to 10²¹ per cm³ at 300 K, up to 10²¹ at 600 K and up to 10²¹ at 900 K, and the second set's often at heavier doping and lower temperature too. Those values, of which some even have their sign reversed, hang on the overlap, and on giving electrons and holes the same relaxation time. r²SCAN can close a real gap. HSE06 gives these bands no gap.", "The bands have an overlap of 2.30 eV, against an overlap of 2.68 eV without spin–orbit coupling. A narrow gap or an overlap can change much with the method, and these results with it.", "Within 0.3 eV of their bottom, the conduction bands have minima at a point near k = (0.38, 0.5, 0) (2 valleys) and at the zone-boundary point k = (0, 0.5, 0.5) (one valley, 0.24 eV higher). Here k is in the reciprocal axes of the conventional cell. Valleys with a barrier of under 15 meV between them count as one. Where two bands cross, the interpolation can make the crossing look like a valley.", "The sums count the calculated bands' states within 1.2 eV of the band edges, with BoltzTraP2's limit on the Fermi function's argument (fd._FD_XMAX) set to 60. For the second set, our script finds the mean squared velocity at each energy in bins of 0.005 meV, on up to eight randomly shifted k-meshes.", "BoltzTraP2 interpolated the bands from 3,557 k-points that symmetry leaves distinct, and misses further points in and around the overlap by about 5 meV. The crystal's lattice planes lie up to 11.3 Å apart, so each k-point near a band edge was put on a line of 16 across the zone, at right angles to those planes. As a check, the sums were repeated with lines of half as many, and with a Fourier series that is smoother from one line to the next, and on a coarser mesh of the interpolated bands, each time with other random shifts. That changes the given tables of Seebeck coefficients and conductivities by 3% or less, with a coefficient's size taken as at least 86 μV/K and at most 500.", "If the real crystal has a gap, even HSE06 may leave it too narrow or closed, since the structure was relaxed without one, which can move the bonds that set it.", "The undoped values hang on the overlap, and the coefficient above all on the assumption that electrons and holes have the same relaxation time.", "The values without an axis are for grains of all orientations side by side. In so low a symmetry the axes are the conductivity's principal ones, which are found anew at each doping and temperature. It can conduct under 5% as well along the third as it does at best, so the coefficient there is of little use, and a few carriers of the other sign can set it.", "No doping that was calculated gives the coefficient the carriers' own sign, so they have no power factor."]}, "run_times": {"this_property": ["r²SCAN single point (10 atoms, 32 k-points): 10 s on 4 vCPUs (AMD EPYC).", "r²SCAN single point (10 atoms, 324 k-points): 11 s on 16 vCPUs (AMD EPYC).", "r²SCAN single point with band energies (10 atoms, 180 k-points, bands at 222 k-points): 18 s on 16 vCPUs (AMD EPYC).", "r²SCAN+SOC single point with band energies, 5 runs (10 atoms, 210 k-points): from 30 s (bands at 50 k-points) to 1.7 min (bands at 259 k-points) on 16 vCPUs (Intel Xeon), summing to 6.3 min.", "r²SCAN+SOC single point with band energies, 11 runs (10 atoms, 210 k-points): from 55 s to 4.9 min (both of those: bands at 249 k-points) on 16 vCPUs (Intel Xeon), summing to 22 min.", "BoltzTraP2, band interpolation and Boltzmann transport, 4 runs (10 atoms, 13 bands): from 2.0 min (2,273 irreducible k-points) to 4.6 min (3,557 irreducible k-points) on 16 vCPUs (AMD EPYC), summing to 13 min.", "BoltzTraP2, band interpolation and search for valleys (10 atoms, 13 bands, 826 irreducible k-points): 22 s on 4 vCPUs (AMD EPYC).", "Together these used 11 vCPU-hours."]}}